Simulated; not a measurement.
{"material": "amorphous Si₆₇C₂₅O₈ at 2.517 g/cm³", "family": "covalent amorphous films", "design": {"base": "Si", "second": "C", "second_percent": 25, "third": "O", "third_percent": 8, "fourth": null, "fourth_percent": 0, "packing": 102}, "nominal_atomic_percent": {"C": 25.0, "O": 8.0, "Si": 67.0}, "method": "One cell of this glass, which learned potentials quenched from the melt and DFT then relaxed. One cell's values scatter about the glass's. Springs hindered gas molecules from forming while it was hot, and O from bonding to C or H. The density is an input. So fast a quench leaves far more dangling bonds than a real film has, and the composition may really crystallise or unmix. VASP then calculated the cells in r²SCAN+rVV10 at one k-point, without spin. A cell counts as relaxed if no force is over 0.15 eV/Å. A learned potential proposes how the ions follow a strain or a field, and directions in which it slides are pinned. That can leave one cell's modulus a fifth too high. The moduli are Voigt's averages, an upper bound. Neighbours are counted within 0.4 Å of the sum of their covalent radii but not across four-membered rings, and their means are over the atoms other than hydrogen. The mean bond length averages each kind of bond's median, and leaves out bonds to hydrogen. The formation energy is from the elements' crystals and molecules, whose runs had their own cutoff and k-meshes, with no correction. The electrons' responses are plain r²SCAN's. The spectrum is of independent electrons on a finer mesh, with the empty bands raised by HSE06's shift. The index is at 633 nm, from ε∞ in a finite field, with that spectrum's dispersion. A defect's absorption can pull a cell's index below √ε∞.", "check_against_measurements": {"summary": "Against measurements on deposited films, at their measured densities, this method's mean error, and its root-mean-square error in a change, were: Young's modulus 15% high and 31% (9 cases, and 4 with no value); index 31% high and 76% (10 cases, and 7 with no value); dielectric constant κ 4% low and 23% (13 cases, and 1 with no value). Over amorphous materials of all sorts, they were 1% high and 2% for 50 bond lengths, and 1% high and 13% for 53 coordination numbers. The index did no better than predicting no change. No formation energy or thermal conductivity was compared.", "properties": {"Young's modulus": {"bar": "missed, with an error in a change of 31%, against a bar of 22% and 143% for predicting no change", "least_change_taken_as_resolved": "37%"}, "dielectric constant κ": {"bar": "missed, with an error in a change of 23%, against a bar of 15% and 40% for predicting no change", "least_change_taken_as_resolved": "27%"}, "mean bond length": {"bar": "missed, with an error in a change of 2.7% among films, against a bar of 2% and 22% for predicting no change", "least_change_taken_as_resolved": "4%"}, "mean coordination number": {"bar": "missed, with an error in a change of 13% (15% among films), against a bar of 10% and 69% for predicting no change", "least_change_taken_as_resolved": "17%"}}, "failed": {"refractive index": "an error in a change of 76%, against a bar of 3.5% and 18% for predicting no change"}}, "atoms_in_the_cell": {"C": 25, "O": 8, "Si": 67}, "density_g_per_cm3": 2.517, "youngs_modulus_gpa": 160.77, "mean_coordination": 3.76, "mean_bond_length_angstrom": 2.059, "formation_energy_ev_per_atom": -0.12, "pressure_gpa": -1.52, "static_dielectric_constant": 12.915, "refractive_index": 3.533, "bulk_modulus_gpa": 88.118, "shear_modulus_gpa": 67.216, "electronic_dielectric_constant": 9.823, "hse06_gap_between_levels_at_gamma_ev": 1.124, "failures": [], "structure_from_the_learned_potential": {"cubic_cell_side_angstrom": 11.508, "positions_angstrom": {"C": [[3.824, 10.17, 5.681], [1.447, 0.355, 6.531], [5.709, 9.018, 8.012], [4.079, 9.806, 2.588], [1.146, 9.613, 4.366], [8.725, 10.202, 7.15], [3.214, 7.857, 9.48], [1.298, 6.765, 4.603], [3.85, 7.09, 6.471], [6.844, 11.337, 1.315], [3.352, 4.835, 0.833], [4.638, 1.381, 2.212], [1.866, 0.393, 3.387], [2.539, 3.399, 3.267], [1.539, 8.826, 7.183], [6.292, 11.233, 4.366], [7.522, 10.734, 9.93], [4.006, 1.592, 5.188], [8.712, 9.262, 4.649], [3.256, 10.829, 8.692], [9.127, 6.836, 7.115], [3.36, 2.426, 8.022], [5.801, 0.445, 7.465], [4.972, 9.63, 11.065], [4.985, 1.111, 10.519]], "O": [[6.05, 8.45, 5.206], [1.508, 2.936, 5.811], [10.774, 8.36, 5.879], [11.415, 2.597, 3.41], [8.963, 6.592, 0.426], [10.636, 3.74, 9.679], [6.814, 9.077, 2.695], [2.559, 2.109, 0.559]], "Si": [[4.326, 0.862, 8.732], [7.544, 3.061, 5.363], [3.901, 4.555, 3.899], [0.585, 11.375, 1.928], [5.03, 0.115, 5.705], [1.029, 3.433, 4.321], [0.225, 2.459, 9.704], [11.212, 3.245, 1.835], [6.001, 2.675, 1.661], [0.987, 5.57, 8.213], [10.18, 1.223, 0.834], [1.976, 7.88, 10.964], [8.043, 9.119, 10.807], [2.751, 6.619, 1.285], [8.44, 6.321, 8.692], [9.206, 8.463, 6.291], [7.869, 2.455, 9.378], [9.363, 4.105, 8.651], [4.989, 4.785, 1.892], [0.609, 11.358, 4.867], [0.831, 8.311, 5.55], [9.453, 7.292, 10.525], [7.949, 1.261, 1.97], [1.455, 10.116, 0.159], [11.477, 5.395, 4.796], [9.323, 10.946, 5.367], [0.227, 9.205, 2.798], [3.82, 1.031, 0.549], [10.105, 10.745, 8.314], [3.186, 6.629, 4.729], [10.356, 5.471, 6.89], [5.959, 7.987, 11.255], [2.153, 3.497, 1.43], [5.839, 2.786, 10.777], [2.586, 1.839, 6.395], [6.984, 10.495, 8.068], [4.495, 6.548, 9.844], [8.653, 6.761, 2.056], [7.891, 9.802, 1.562], [0.148, 7.106, 9.833], [4.835, 8.686, 6.301], [2.489, 7.356, 7.79], [6.363, 7.288, 8.536], [9.455, 8.856, 2.987], [9.035, 0.449, 10.082], [6.938, 9.482, 4.305], [10.444, 5.393, 2.685], [0.853, 6.89, 2.692], [2.84, 10.276, 3.944], [5.162, 3.126, 5.228], [4.842, 3.554, 7.477], [0.326, 9.147, 8.608], [3.244, 1.679, 3.466], [7.779, 0.954, 4.351], [4.211, 7.856, 2.803], [3.643, 10.2, 0.789], [1.555, 10.989, 9.552], [4.945, 5.883, 7.431], [2.522, 10.398, 7.012], [6.733, 2.116, 7.376], [4.272, 9.389, 9.318], [2.25, 3.575, 9.108], [0.274, 0.796, 7.986], [6.11, 11.163, 11.069], [6.162, 6.818, 1.864], [5.473, 11.262, 2.651], [3.943, 4.428, 10.599]]}}, "structure_relaxed_by_dft": {"cubic_cell_side_angstrom": 11.508, "positions_angstrom": {"C": [[3.82, 10.167, 5.68], [1.471, 0.345, 6.538], [5.707, 9.018, 8.011], [4.054, 9.81, 2.583], [1.146, 9.604, 4.398], [8.71, 10.227, 7.139], [3.23, 7.82, 9.482], [1.273, 6.759, 4.612], [3.848, 7.081, 6.478], [6.822, 11.329, 1.341], [3.363, 4.837, 0.84], [4.635, 1.396, 2.214], [1.859, 0.375, 3.395], [2.53, 3.409, 3.266], [1.536, 8.819, 7.199], [6.282, 11.229, 4.374], [7.514, 10.719, 9.95], [3.997, 1.593, 5.182], [8.707, 9.257, 4.657], [3.268, 10.825, 8.694], [9.084, 6.814, 7.076], [3.385, 2.434, 8.002], [5.798, 0.448, 7.472], [4.944, 9.639, 11.088], [4.975, 1.124, 10.531]], "O": [[6.038, 8.439, 5.196], [1.485, 2.914, 5.81], [10.764, 8.38, 5.913], [11.431, 2.565, 3.389], [8.94, 6.536, 0.413], [10.629, 3.633, 9.669], [6.812, 9.047, 2.712], [2.557, 2.122, 0.528]], "Si": [[4.345, 0.858, 8.737], [7.513, 3.049, 5.348], [3.891, 4.569, 3.897], [0.586, 11.324, 1.938], [5.025, 0.117, 5.709], [1.018, 3.43, 4.322], [0.398, 2.762, 9.152], [11.224, 3.242, 1.83], [6.012, 2.693, 1.69], [0.978, 5.589, 8.156], [10.114, 1.174, 0.937], [1.967, 7.843, 10.968], [7.986, 9.099, 10.852], [2.744, 6.621, 1.308], [8.473, 6.37, 8.714], [9.186, 8.46, 6.293], [7.859, 2.444, 9.389], [9.313, 4.13, 8.68], [5.007, 4.79, 1.914], [0.605, 11.346, 4.891], [0.816, 8.307, 5.569], [9.444, 7.32, 10.556], [7.924, 1.25, 2.013], [1.408, 10.072, 0.145], [11.453, 5.378, 4.811], [9.321, 10.95, 5.358], [0.199, 9.194, 2.84], [3.818, 1.039, 0.557], [10.072, 10.741, 8.327], [3.17, 6.64, 4.722], [10.303, 5.454, 6.867], [5.936, 8.004, 11.321], [2.152, 3.498, 1.425], [5.885, 2.777, 10.801], [2.593, 1.838, 6.386], [6.969, 10.501, 8.066], [4.59, 6.589, 9.868], [8.652, 6.733, 2.049], [7.867, 9.804, 1.586], [0.133, 7.09, 9.836], [4.835, 8.689, 6.297], [2.497, 7.361, 7.786], [6.371, 7.272, 8.463], [9.441, 8.834, 2.994], [9.015, 0.451, 10.118], [6.935, 9.488, 4.321], [10.456, 5.394, 2.686], [0.846, 6.898, 2.687], [2.831, 10.261, 3.957], [5.149, 3.138, 5.204], [4.882, 3.553, 7.47], [0.323, 9.162, 8.618], [3.229, 1.684, 3.464], [7.781, 0.944, 4.36], [4.206, 7.863, 2.81], [3.594, 10.232, 0.788], [1.589, 10.976, 9.567], [5.028, 5.864, 7.317], [2.539, 10.381, 7.013], [6.752, 2.11, 7.381], [4.275, 9.38, 9.33], [2.455, 3.702, 9.094], [0.299, 0.719, 7.966], [6.093, 11.163, 11.092], [6.157, 6.833, 1.907], [5.45, 11.251, 2.669], [4.062, 4.49, 10.636]]}}, "run_times": ["melt and quenches on learned NEPs in LAMMPS, and an anneal on PET-MAD-S 1.6, 6 runs (100 atoms): 2,447 to 6,080 s each on 4 vCPUs (AMD EPYC, Intel Xeon).", "r²SCAN+rVV10 relaxation in VASP, 6 runs (100 atoms): 476 to 1,399 s each on 16 vCPUs (AMD EPYC).", "r²SCAN response to a field in VASP, 3 runs (100 atoms): 1,345 to 1,698 s each on 16 vCPUs (AMD EPYC, Intel Xeon).", "r²SCAN+rVV10 force constants in VASP, 3 runs (100 atoms): 456 to 840 s each on 16 vCPUs (Intel Xeon).", "r²SCAN+rVV10 elastic constants in VASP, 6 runs (100 atoms): 693 to 1,302 s each on 16 vCPUs (AMD EPYC, Intel Xeon).", "HSE06 levels in VASP, 4 runs (100 atoms): 109 to 190 s each on 16 vCPUs (AMD EPYC, Intel Xeon).", "r²SCAN optical spectrum in VASP, 4 runs (100 atoms): 446 to 565 s each on 16 vCPUs (AMD EPYC, Intel Xeon).", "r²SCAN response to a field in VASP (again, by damped steps, as the Born charges had missed their sum rule) (100 atoms): 5,309 s on 16 vCPUs (AMD EPYC).", "r²SCAN response to a field in VASP, with no result: 91 s on 16 vCPUs (Intel Xeon)."]}